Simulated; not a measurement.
{"formula": "Ag5PS4Cl2", "space_group": "Amm2", "property": "band gap", "method": {"name": "HSE06, without phonons or spin–orbit coupling, but for the values that name the coupling", "program": "dft", "known_error": "In our tests on 80 compounds of Cu or Ag, HSE06 missed the measured gap by 0.35 eV on average, and was usually too narrow."}, "notes": ["Coordinates of k are in the reciprocal axes of the conventional cell."], "values": {"band_gap_eV": 2.58, "gap_type": "indirect", "valence_top_at": "zone-boundary point k = (0, 1, 0)", "conduction_bottom_at": "Γ", "least_direct_gap_eV": 2.91, "least_direct_gap_at": "Γ", "band_gap_with_spin_orbit_eV": 2.56}, "structure": {"cell": {"a": 7.419, "b": 11.22, "c": 6.211}, "sites": [["Ag", "2a", 0, 0, 0], ["Ag", "8f", 0.2803, 0.1945, 0.4562], ["P", "2b", 0.5, 0, 0.0547], ["S", "4c", 0.272, 0, 0.2467], ["S", "4e", 0.5, 0.1463, 0.8524], ["Cl", "4d", 0, 0.1698, 0.7053]], "relaxed_in": "r²SCAN", "starting_structure": "a measured one from the Crystallography Open Database"}, "measured": ["The measured optical gap is 2.71 eV, at room temperature, by diffuse reflectance, taken here to be of the form with space group Amm2 (Gao et al., Chemical Communications, 2021).", "A measured optical gap includes the effect of vibrations, which usually narrow it, by as much as 1 eV in the widest gaps. The exciton's binding lowers it too, and only some calculations include that. It can lie above a calculated one where the gap is indirect or forbidden, or where it is read from a Tauc plot, which depends on the kind of transition that is assumed."], "ground_state": {"method": "r²SCAN", "program": "dft", "energy_above_hull_meV_per_atom": 0, "band_gap_eV": 1.83, "magnetic_order": "none"}, "notes_on_the_results": {"notes": ["The gap with spin–orbit coupling is HSE06's, less the 0.02 eV that the coupling takes from the gap in r²SCAN on this structure."]}, "run_times": {"this_property": ["HSE06 single point with band energies (12 atoms, 45 k-points, bands at 6 k-points): 33 s on 16 vCPUs (AMD EPYC).", "r²SCAN+SOC single point with band energies (12 atoms, 45 k-points, with a search for the band edges over many further k-points): 38 s on 16 vCPUs (AMD EPYC).", "Together these used 19 vCPU-minutes.", "Of these, the runs added for a study of the band edges with spin–orbit coupling (methods run: r²SCAN+SOC) used 10 vCPU-minutes.", "A calculation may also rest on runs that weren't added for it."]}}